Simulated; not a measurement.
{"formula": "Au4In3Sn3", "space_group": "Cm", "property": "Bader charges", "method": {"name": "r²SCAN, with Bader's analysis of the density", "program": "our DFT code", "known_error": "In our tests on over 100 crystals, our DFT code's and VASP's mean charges of an element differed by 0.01 e in the median, and by about 0.3 e at most, in perchlorates, where our DFT code's match a calculation with all the electrons."}, "notes": ["Sites are numbered by element in the order of the structure's list, and are given only where an element's atoms differ by 0.05 e or more.", "A Bader charge is not an oxidation state: in a salt it's usually smaller, and in an alloy it also counts how the atoms share the space.", "Our own script averages the atoms' charges, and gives any maximum of the density on a bond between two like atoms of a non-metal or metalloid to those atoms.", "Electrons between the atoms, as in an electride, count as an atom's unless the density has a maximum there.", "The values leave out spin–orbit coupling."], "structure": {"cell": {"a": 7.877, "b": 4.513, "c": 13.292, "beta": 89.98}, "sites": [["Au", "2a", 0, 0, 0], ["Au", "2a", 0.0007, 0, 0.2145], ["Au", "2a", 0.3341, 0, 0.5017], ["Au", "2a", 0.3356, 0, 0.7143], ["In", "2a", 0.333, 0, 0.2889], ["In", "2a", 1.0021, 0, 0.4282], ["In", "2a", 1.0031, 0, 0.7846], ["Sn", "2a", 0.3327, 0, 0.927], ["Sn", "2a", 0.6684, 0, 0.1153], ["Sn", "2a", 0.6669, 0, 0.6059]], "relaxed_in": "r²SCAN", "starting_structure": "a calculated one from the Materials Project"}, "values": {"mean_charges_e": {"Au": -0.9, "In": 0.63, "Sn": 0.57}, "charges_of_unlike_sites_e": {"Au1": -0.86, "Au2": -0.94, "Au3": -0.92, "Au4": -0.9}, "mean_basin_volumes_Å3": {"Au": 25.2, "In": 21.6, "Sn": 23.5}}, "ground_state": {"method": "r²SCAN", "program": "our DFT code", "energy_above_hull_meV_per_atom": 10, "magnetic_order": "none"}, "notes_on_the_results": {"notes": ["The remaining notes are on the crystal's structure and ground state.", "The crystal's structure is within 0.1 Å of space group P3m1."]}, "run_times": {"this_property": ["Our DFT code, r²SCAN single point with Bader charges (10 atoms, 384 k-points): 35 s on 16 vCPUs (Intel Xeon)."]}}